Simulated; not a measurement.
{"formula": "NaAlI4", "space_group": "Pnma", "property": "relaxed structure and formation energy", "method": {"name": "r²SCAN+rVV10", "program": "our DFT code"}, "notes": ["A learned potential took the relaxation's first steps, and DFT finished it. No distortion of lower symmetry was looked for, except any that an order of spins or orbitals brings, so the crystal may be unstable against one.", "The values with spin–orbit coupling rest on a further run, with no atom moved. All the others leave it out. In our tests on six compounds, our DFT code and VASP differed by 0.01 eV per atom on average in the coupling's effect on the formation energy.", "The hull is built from a list of measured and predicted phases of these elements, in the same method. Most of those were relaxed by a learned potential and then loosely by DFT, which in a few left the potential's cell as it was.", "A label such as I1 counts that element's sites, in the structure's order.", "The formation energy is relative to bcc Na, fcc Al and solid I₂.", "The gap of a halide in r²SCAN+rVV10 is typically 25 to 35% too narrow, by our tests.", "With spin–orbit coupling a gap in r²SCAN+rVV10 is usually too narrow, so it needn't be nearer the real one than the gap without."], "caution": "Some of these results are doubtful; see the notes after them.", "structure": {"cell": {"a": 14.714, "b": 8.063, "c": 8.014}, "sites": [["Na", "4c", 0.1523, 0.25, 0.0532], ["Al", "4c", 0.3986, 0.25, 0.3026], ["I", "4c", 0.0367, 0.25, 0.3855], ["I", "4c", 0.4483, 0.25, 0.6075], ["I", "8d", 0.2023, 0.4987, 0.7399]], "relaxed_in": "r²SCAN+rVV10", "before_relaxation": {"source": "a measured one from the Crystallography Open Database", "space_group": "Pnma", "cell": {"a": 15.051, "b": 8.13, "c": 8.098}, "sites": [["Na", "4c", 0.1495, 0.25, 0.0555], ["Al", "4c", 0.3977, 0.25, 0.2998], ["I", "4c", 0.0333, 0.25, 0.3816], ["I", "4c", 0.4446, 0.25, 0.6004], ["I", "8d", 0.1991, 0.5011, 0.7383]]}}, "values": {"formation_energy_eV_per_atom": -1.01, "energy_above_hull_meV_per_atom": 0, "cohesive_energy_eV_per_atom": 2.79, "band_gap_eV": 3.95, "gap_is_direct": false, "least_direct_gap_eV": 4.03, "density_g_per_cm3": 3.9, "volume_Å3_per_atom": 39.61, "magnetic_order": "none", "formation_energy_with_spin_orbit_eV_per_atom": -0.993, "band_gap_with_spin_orbit_eV": 3.79, "least_direct_gap_with_spin_orbit_eV": 3.86, "dimensions_of_bonding": 3, "is_polar": false, "nearest_neighbours_Å": {"Al–I": 2.53, "Na–I": 3.16}, "neighbours": {"Na": "6 I at 3.16 to 3.31 Å [NaI₆ trigonal prism]", "Al": "4 I (1 at 2.53, 1 at 2.55 and 2 at 2.56 Å) [AlI₄ tetrahedron, angles 105 to 111°]", "I1": "1 Al at 2.53 Å and 1 Na at 3.16 Å", "I2": "1 Al at 2.55 Å and 1 Na at 3.26 Å", "I3": "1 Al at 2.56 Å and 2 Na at 3.30 and 3.31 Å"}, "shortest_distances_of_other_pairs_Å": {"Na–Al": 3.91}, "lowest_mixture_of_other_formulas": [{"formula": "AlI3", "space_group": "P2_1/c", "share_of_atoms": 0.667, "formation_energy_eV_per_atom": -0.735, "structure_is_from": "the Materials Project"}, {"formula": "NaI", "space_group": "Fm-3m", "share_of_atoms": 0.333, "formation_energy_eV_per_atom": -1.472, "structure_is_from": "the Materials Project"}], "energy_above_that_mixture_meV_per_atom": -29}, "measured": ["Measured at an unlisted temperature: a = 15.051 Å, b = 8.130 Å and c = 8.098 Å (Zeitschrift für Kristallographie 209, 544, 1994; COD 8104006). The relaxed volume is 4.0% smaller. In the measured cell, the relaxed fractional coordinates put every atom within 0.08 Å of its measured place.", "Measured: volume 41.29 Å³/atom (diffraction)."], "notes_on_the_results": {"notes": ["Through its 6 I, Na shares edges with 2 Al, and corners with 4 Na (Na–I–Na 150°) and 2 Al. Through its 4 I, Al shares edges with 2 Na, and corners with 2 Na.", "Another structure of this formula, one built by analogy with a form of NaInI₄, in space group P2_1/c, lies 5 meV per atom below the crystal, which counts as a tie, and has nearly the same volume.", "The relaxed crystal is itself among the listed phases, one from the Materials Project, and the Materials Project or the COD lists a sample in its space group.", "No moments survive from a start with parallel spins.", "The band gap is indirect, from Γ to a point near k = (0.33, 0, 0.27). At their nearest, the two edges' k-points lie 0.25 Å⁻¹ apart. The least direct gap lies at Γ. Here k is in the reciprocal axes of the conventional cell.", "Its band edges weren't searched for again with spin–orbit coupling, so its gap with that may be too wide."], "on_the_method": {"known_error": "On compounds with a large volume per atom in our tests, it missed measured formation enthalpies by 0.06 eV per atom and volumes by 1.7% on average. Its competing phases and elements may have used any of our builds. Put on one zero, their energies agreed within 0.13 meV per atom in nine of ten, but about one magnetic run in fifty ended in another state."}}, "run_times": {"relaxation_and_ground_state": ["The learned potential PET-MAD, first guess at the structure, which DFT may not use (24 atoms): 17 s on 4 vCPUs (AMD EPYC).", "Our DFT code, r²SCAN+rVV10 single point, 2 runs (24 atoms, 8 k-points): 19 s and 31 s (spin-polarised) on 4 vCPUs (AMD EPYC).", "Our DFT code, r²SCAN+rVV10 relaxation, 2 runs (24 atoms): 18 s (8 k-points, 6 steps) and 19 s (48 k-points, 2 steps) on 16 vCPUs (AMD EPYC).", "Our DFT code, r²SCAN+rVV10 single point with band energies, 2 runs (24 atoms, 18 k-points): 27 s (bands at 34 k-points) and 46 s (bands at 75 k-points) on 16 vCPUs (AMD EPYC).", "Our DFT code, r²SCAN+rVV10+SOC single point with band energies (24 atoms, 8 k-points, bands at 13 k-points): 39 s on 16 vCPUs (AMD EPYC).", "Together these used 44 vCPU-minutes."]}}